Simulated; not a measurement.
{"formula": "Sr2BiInS5", "space_group": "Cmc2_1", "property": "refractive index and optical absorption", "method": {"name": "r²SCAN+rVV10 by independent particles, moved to HSE06's gap, without excitons, local fields, phonons or spin–orbit coupling", "program": "dft", "known_error": "In our tests on 54 crystals with direct gaps over 1.2 eV, it missed the refractive index measured below the gap by 3% on average, while Abbe numbers were about a quarter too high, and absorption near the edge was often only half the measured."}, "notes": ["If p, d or f levels of Bi form a band edge, spin–orbit coupling mixes them, which can brighten a weak or forbidden transition, though not one that parity forbids, and can shrink the spread between polarisations.", "The onsets share the error of HSE06's gap. In our tests on 56 compounds of Tl, Pb or Bi, HSE06 without spin–orbit coupling missed the measured gap by 0.5 eV on average, and was usually too wide.", "The remaining notes are on the crystal's structure and ground state.", "Without spin–orbit coupling, the gap in r²SCAN+rVV10 of a compound of Pb, Bi or Po can be far wider than the real one, as it is in PbTe and Bi₂Te₃.", "With spin–orbit coupling a gap in r²SCAN+rVV10 is usually too narrow, so it needn't be nearer the real one than the gap without."], "caution": "Some of these results are doubtful; see the notes after them.", "values": {"refractive_index_at_long_wavelengths": 2.58, "electronic_permittivity": 6.64, "refractive_index_at_589_nm": 2.78, "refractive_index_at_589_nm_by_polarisation": {"along a": 2.83, "along b": 2.71, "along c": 2.78}, "birefringence_at_long_wavelengths": 0.089, "birefringence_at_589_nm": 0.125, "abbe_number": null, "onset_of_direct_absorption_at_1_per_μm_eV": 2.91, "onset_above_band_gap_eV": 0.6, "onset_of_direct_absorption_at_10_per_μm_eV": 3.42, "direct_absorption_at_589_nm_per_μm": 0, "efficiency_of_an_ideal_solar_cell_0.5_μm_thick_by_direct_absorption_percent": 5.1}, "structure": {"cell": {"a": 4.062, "b": 17.783, "c": 12.427}, "sites": [["Sr", "4a", 0, 0.1101, 0], ["Sr", "4a", 0, 0.1294, 0.3716], ["Bi", "4a", 0, 0.2173, 0.6602], ["In", "4a", 0, 0.4478, 0.2382], ["S", "4a", 0, 0.0447, 0.6245], ["S", "4a", 0, 0.2818, 0.0093], ["S", "4a", 0, 0.316, 0.3207], ["S", "4a", 0, 0.3633, 0.6823], ["S", "4a", 0, 0.4932, 0.9127]], "relaxed_in": "r²SCAN+rVV10", "starting_structure": "a calculated one from the Alexandria database"}, "ground_state": {"method": "r²SCAN+rVV10", "program": "dft", "energy_above_hull_meV_per_atom": 0, "magnetic_order": "none"}, "notes_on_the_results": {"notes": ["Every transition is moved up by 0.51 eV, which makes the least direct gap 2.73 eV, as in HSE06. The band gap in HSE06 is 2.31 eV, and without phonons nothing is absorbed between the two.", "The transition across r²SCAN+rVV10's least direct gap, at Γ, is weak: its Kane energy 2|p|²/m is 0.98 eV, as a mean over polarisations (0.00 along a, 2.9 along b and 0.00 along c). The first transition at that point whose mean Kane energy is 1 eV or more lies 0.27 eV higher.", "Some polarisation reaches 1 per μm at 2.77 eV, and at 3.07 eV all of them do, a spread of 0.31 eV. By axis, it is first reached at 3.07 eV along a, 2.77 eV along b and 2.96 eV along c.", "Up to 10 eV, the mean ε₂, smoothed, has a peak of 13 at 4.8 eV.", "The mean index rises by 0.1872 from 656 to 486 nm, for an Abbe number of 9.5, which doesn't count, since the crystal absorbs at or near those wavelengths.", "Sunlight (AM1.5G) offers 8.8 mA/cm² above the band gap of 2.31 eV, of which a film 500 nm thick on a mirror, with no reflection at its front, absorbs 2.8. With only the radiative loss of a perfect absorber with that gap, a film's efficiency would be 5.1%. That counts only direct absorption. With so indirect a gap a real film also absorbs with a phonon's help, as silicon does, and could be far more efficient.", "Spin–orbit coupling, which is left out, narrows the least direct gap by 0.33 eV, and may move the onsets by as much. A solar cell's efficiency could be far from this one."]}, "run_times": {"this_property": ["HSE06 single point with band energies (18 atoms, 24 k-points, bands at 1 k-point): 2.0 min on 16 vCPUs (AMD EPYC).", "r²SCAN+rVV10 single point with independent-particle optics, 2 runs (18 atoms, 81 k-points): 16 s (1 k-point for the optics, 52 empty bands) and 5.8 min (102 empty bands) on 16 vCPUs (AMD EPYC).", "Together these used 2.2 vCPU-hours."]}}